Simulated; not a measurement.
{"formula": "Hf3Nb2Ga3", "space_group": "P6_3/mcm", "property": "shifts of the vibrations at Γ with pressure", "method": {"name": "harmonic modes at Γ, from force constants by perturbation theory in r²SCAN, in cells with 2% less and more volume, with the shape and atoms relaxed", "program": "The DFT code, with our own scripts for the modes and their slopes", "known_error": "In our only test on a metal, Sb, the slope was nearly twice the measured one, while in 14 insulators without moments, half of 62 measured slopes, all under 10 cm⁻¹ per GPa, were met within 0.4."}, "notes": ["A Grüneisen parameter is −d ln ν/d ln V, and a slope is that times the frequency over the bulk modulus, both at zero pressure and 0 K.", "In our tests, two codes' Grüneisen parameters differed by up to 0.15 for lines above 170 cm⁻¹, and mostly by up to 0.4 for those from 90 to 150, and none under 90 was compared. For a line near 90 cm⁻¹ that pressure softens fast, they were −5.9 and −4.4.", "In our tests on 20 non-magnetic metals in r²SCAN, 1.5 times the k-points along each axis changed the highest line's Grüneisen parameter by 3% or less in 18, and by 10 and 14% in the other two.", "The k-points can move a metal's low modes far: in our tests a denser mesh raised one by half in one metal, and made a large imaginary one real in another.", "The values leave out spin–orbit coupling."], "caution": "Some of these results are doubtful; see the notes after them.", "values": {"highest_mode_slope_cm-1_per_GPa": 3.8, "highest_mode_gruneisen_parameter": 1.89, "least_gruneisen_parameter_of_modes_from_50_cm-1": 0.6, "modes": [{"frequency_cm-1": 69, "symmetry": "E1g", "allowed_in": "Raman", "gruneisen_parameter": 0.6, "slope_cm-1_per_GPa": 0.3, "kinetic_energy_and_motion": "Hf 58%, Ga 31%"}, {"frequency_cm-1": 86, "symmetry": "E2g", "allowed_in": "Raman", "gruneisen_parameter": 1.1, "slope_cm-1_per_GPa": 0.7, "kinetic_energy_and_motion": "Hf 90%"}, {"frequency_cm-1": 96, "symmetry": "E2u", "allowed_in": "neither Raman nor infrared", "gruneisen_parameter": 1.9, "slope_cm-1_per_GPa": 1.2, "kinetic_energy_and_motion": "Hf 82%, Ga 16%"}, {"frequency_cm-1": 102, "symmetry": "B2g", "allowed_in": "neither Raman nor infrared", "gruneisen_parameter": 1.8, "slope_cm-1_per_GPa": 1.2, "kinetic_energy_and_motion": "Hf 80%, Ga 20%"}, {"frequency_cm-1": 108, "symmetry": "E1u", "allowed_in": "infrared", "gruneisen_parameter": 1.8, "slope_cm-1_per_GPa": 1.3, "kinetic_energy_and_motion": "Hf 65%, Nb 24%"}, {"frequency_cm-1": 108, "symmetry": "B1u", "allowed_in": "neither Raman nor infrared", "gruneisen_parameter": 1.7, "slope_cm-1_per_GPa": 1.3, "kinetic_energy_and_motion": "Hf 85%"}, {"frequency_cm-1": 116, "symmetry": "E2g", "allowed_in": "Raman", "gruneisen_parameter": 1.3, "slope_cm-1_per_GPa": 1.0, "kinetic_energy_and_motion": "Hf 74%, Ga 17%"}, {"frequency_cm-1": 117, "symmetry": "A1g", "allowed_in": "Raman", "gruneisen_parameter": 1.6, "slope_cm-1_per_GPa": 1.3, "kinetic_energy_and_motion": "Hf 88%"}, {"frequency_cm-1": 119, "symmetry": "A2g", "allowed_in": "neither Raman nor infrared", "gruneisen_parameter": 1.5, "slope_cm-1_per_GPa": 1.2, "kinetic_energy_and_motion": "Hf 77%, Ga 21%"}, {"frequency_cm-1": 123, "symmetry": "E1g", "allowed_in": "Raman", "gruneisen_parameter": 1.0, "slope_cm-1_per_GPa": 0.9, "kinetic_energy_and_motion": "Hf 41%, Ga 33%, Nb 26%"}, {"frequency_cm-1": 124, "symmetry": "A2u", "allowed_in": "infrared", "gruneisen_parameter": 1.2, "slope_cm-1_per_GPa": 1.0, "kinetic_energy_and_motion": "Hf 42%, Nb 35%, Ga 23%"}, {"frequency_cm-1": 127, "symmetry": "B2u", "allowed_in": "neither Raman nor infrared", "gruneisen_parameter": 1.6, "slope_cm-1_per_GPa": 1.4, "kinetic_energy_and_motion": "Hf 84%, Ga 16%"}, {"frequency_cm-1": 141, "symmetry": "E1u", "allowed_in": "infrared", "gruneisen_parameter": 1.6, "slope_cm-1_per_GPa": 1.5, "kinetic_energy_and_motion": "Hf 56%, Nb 26%, Ga 18%"}, {"frequency_cm-1": 154, "symmetry": "E2g", "allowed_in": "Raman", "gruneisen_parameter": 1.6, "slope_cm-1_per_GPa": 1.7, "kinetic_energy_and_motion": "Nb 63%, Ga 24%"}, {"frequency_cm-1": 155, "symmetry": "B1g", "allowed_in": "neither Raman nor infrared", "gruneisen_parameter": 1.3, "slope_cm-1_per_GPa": 1.4, "kinetic_energy_and_motion": "Nb 100%"}, {"frequency_cm-1": 166, "symmetry": "E2u", "allowed_in": "neither Raman nor infrared", "gruneisen_parameter": 1.5, "slope_cm-1_per_GPa": 1.7, "kinetic_energy_and_motion": "Ga 76%, Hf 18%"}, {"frequency_cm-1": 178, "symmetry": "B2g", "allowed_in": "neither Raman nor infrared", "gruneisen_parameter": 1.65, "slope_cm-1_per_GPa": 2.0, "kinetic_energy_and_motion": "Ga 80%, Hf 20%"}, {"frequency_cm-1": 187, "symmetry": "A2u", "allowed_in": "infrared", "gruneisen_parameter": 1.53, "slope_cm-1_per_GPa": 2.0, "kinetic_energy_and_motion": "Ga 54%, Nb 45%"}, {"frequency_cm-1": 205, "symmetry": "E2u", "allowed_in": "neither Raman nor infrared", "gruneisen_parameter": 1.44, "slope_cm-1_per_GPa": 2.0, "kinetic_energy_and_motion": "Nb 92%"}, {"frequency_cm-1": 206, "symmetry": "A1g", "allowed_in": "Raman", "gruneisen_parameter": 1.47, "slope_cm-1_per_GPa": 2.1, "kinetic_energy_and_motion": "Ga 88%"}, {"frequency_cm-1": 209, "symmetry": "B1u", "allowed_in": "neither Raman nor infrared", "gruneisen_parameter": 1.41, "slope_cm-1_per_GPa": 2.0, "kinetic_energy_and_motion": "Ga 81%"}, {"frequency_cm-1": 211, "symmetry": "A2g", "allowed_in": "neither Raman nor infrared", "gruneisen_parameter": 1.35, "slope_cm-1_per_GPa": 1.9, "kinetic_energy_and_motion": "Ga 55%, Nb 23%, Hf 22%"}, {"frequency_cm-1": 222, "symmetry": "E1u", "allowed_in": "infrared", "gruneisen_parameter": 1.41, "slope_cm-1_per_GPa": 2.1, "kinetic_energy_and_motion": "Ga 79%, Hf 21%"}, {"frequency_cm-1": 224, "symmetry": "E1g", "allowed_in": "Raman", "gruneisen_parameter": 1.57, "slope_cm-1_per_GPa": 2.4, "kinetic_energy_and_motion": "Nb 63%, Ga 36%"}, {"frequency_cm-1": 224, "symmetry": "E2g", "allowed_in": "Raman", "gruneisen_parameter": 1.56, "slope_cm-1_per_GPa": 2.4, "kinetic_energy_and_motion": "Ga 81%, Hf 18%"}, {"frequency_cm-1": 231, "symmetry": "B2u", "allowed_in": "neither Raman nor infrared", "gruneisen_parameter": 1.55, "slope_cm-1_per_GPa": 2.5, "kinetic_energy_and_motion": "Ga 84%, Hf 16%"}, {"frequency_cm-1": 232, "symmetry": "E2g", "allowed_in": "Raman", "gruneisen_parameter": 1.58, "slope_cm-1_per_GPa": 2.5, "kinetic_energy_and_motion": "Ga 70%, Nb 26%"}, {"frequency_cm-1": 246, "symmetry": "E1u", "allowed_in": "infrared", "gruneisen_parameter": 1.82, "slope_cm-1_per_GPa": 3.1, "kinetic_energy_and_motion": "Ga 69%, Nb 30%"}, {"frequency_cm-1": 277, "symmetry": "B1u", "allowed_in": "neither Raman nor infrared", "gruneisen_parameter": 1.83, "slope_cm-1_per_GPa": 3.5, "kinetic_energy_and_motion": "Nb 96%"}, {"frequency_cm-1": 291, "symmetry": "A2g", "allowed_in": "neither Raman nor infrared", "gruneisen_parameter": 1.89, "slope_cm-1_per_GPa": 3.8, "kinetic_energy_and_motion": "Nb 74%, Ga 24%"}], "bulk_modulus_GPa": 146, "percent_change_of_axes_for_1_percent_of_volume": {"a": 0.32, "c": 0.36}}, "structure": {"cell": {"a": 7.9, "c": 5.437}, "sites": [["Hf", "6g", 0.2472, 0, 0.25], ["Nb", "4d", "1/3", "2/3", 0], ["Ga", "6g", 0.6039, 0, 0.25]], "relaxed_in": "r²SCAN", "starting_structure": "a measured one from the Crystallography Open Database"}, "ground_state": {"method": "r²SCAN", "program": "dft", "energy_above_hull_meV_per_atom": 0, "magnetic_order": "none"}, "notes_on_the_results": {"notes": ["If it's really a metal, free electrons largely hide the infrared lines.", "A separate calculation of its harmonic spectrum, by frozen waves, found no imaginary mode at its own wavevectors."]}, "run_times": {"this_property": ["r²SCAN relaxation in a fixed cell, 5 runs (16 atoms, 441 k-points): from 15 s (1 step) to 23 s (3 steps) on 16 vCPUs (AMD EPYC), summing to 95 s.", "r²SCAN DFPT Γ-point phonons with their ground state, 3 runs (16 atoms, 441 k-points): 35 to 49 min each on 16 vCPUs (AMD EPYC), summing to 2.2 h.", "Together these used 35 vCPU-hours."]}}